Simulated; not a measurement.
{"material": "I4/mcm Mo₅Ge₃(100) on Pm-3m MgPd(100)", "family": "joints between two conductors", "design": {"substrate": "MgPd", "film": "Mo5Ge3", "fit": 1}, "method": "One abrupt interface between two stoichiometric slabs in vacuum, at 0 K, with the film strained to the substrate. Indices are on the axes of each space group's standard setting. Each crystal was relaxed beforehand in r²SCAN+rVV10 in VASP. The learned potential PET-MAD ranked its faces and endings, and with D3 chose the arrangement, and but for magnetic metals and some other magnets set the film's thinning and inner displacements and each slab's far face, which DFT holds as they are. r²SCAN+rVV10 in our DFT code (PAW, 480 eV, dipole correction) relaxed up to 6 Å on each side of the interface, and the same atoms of each slab alone, for up to three pairs of endings. The values are those of the pair with the highest work of separation less the cost of its two cuts, which is the potential's less what the bare slabs gain in DFT.", "check_against_measurements": {"summary": "The works were compared with published values for 30 pairs. The 6 pairs of solid elements, whose values rest on estimated surface energies, were 0.27 J/m² off (root mean square), but the 24 of a metal on a carbide, nitride or boride, mostly measured as liquid drops and then raised by 28% (the median by which the solid metals' calculated surface energies exceed their liquids' measured surface tensions), were 1.3 J/m² too high on average, and their differences hardly beat predicting none (1.15 against 1.26 J/m²). The work functions of 41 faces, nearly all of elements, were 0.31 eV off, and 0.11 eV too low on average. Works between other compounds, and the distance, are unchecked. About a fifth of the library was added after this comparison: most of its magnets, ordered alloys and semimetals, every crystal of over 24 atoms, and those with Pr, Nd or a noble gas.", "properties": {"work of separation": {"bar": "missed, with an error in a change of 1.18 J/m², against a bar of 0.45 and 1.44 for predicting no change", "least_change_taken_as_resolved": "1.45 J/m²"}, "contact potential": {"bar": "missed, with an error in a change of 0.41 eV, against a bar of 0.30 and 0.82 for predicting no change", "least_change_taken_as_resolved": "0.45 eV"}}}, "warnings": ["Nothing tests how far the two crystals would react in time, or whether this interface could be grown. Other faces, endings or oxygen contents can give very different values."], "caution": "Some of these results are doubtful; see the notes after them.", "substrate": {"formula": "MgPd", "space_group": "Pm-3m", "lattice_lengths_A": [3.142, 3.142, 3.142], "face": "(100)", "cells_in_the_ending": 1, "outer_planes_before_relaxing": "Pd, Mg at 1.6 Å", "on_the_relaxed_bare_face": "each element's outermost atom lies at a depth of 0.0 Å for Pd and 1.4 Å for Mg", "bare_work_function_eV": 4.58}, "film": {"formula": "Mo5Ge3", "space_group": "I4/mcm", "lattice_lengths_A": [9.832, 9.832, 4.953], "face": "(100)", "cells_in_the_ending": 1, "outer_planes_before_relaxing": "Mo₂, Ge₂ at 1.0 Å, Mo₂ at 1.9 Å, Mo₂Ge₂ at 2.7 Å", "on_the_relaxed_bare_face": "each element's outermost atom lies at a depth of 0.0 Å for Mo and 0.4 Å for Ge", "note": "The lattice lengths are the unstrained crystal's, and the bare levels the strained film's.", "bare_work_function_eV": 4.13}, "fit": "2 cells of Mo₅Ge₃(100) on 10 of MgPd(100), with [001] along [013], in 98.7 Å² and 176 atoms; the film is strained by +1.1% and +0.3% in the plane and −0.2% along its normal", "values": {"work_of_separation_J_per_m2": 2.74, "shortest_distance_across_A": 2.42, "contact_potential_eV": -0.45}, "standard_errors": {}, "definitions": {"work_of_separation_J_per_m2": "The energy to part the interface into two relaxed slabs, with the film still strained.", "shortest_distance_across_A": "The shortest distance between an atom of the substrate and one of the film.", "contact_potential_eV": "The film's work function less the substrate's, on the bare faces that join."}, "search": ["the learned potential PET-MAD, with D3's dispersion, relaxed 32 placings of 2 pairs of endings, and has a work of separation of 2.88 J/m² for this one", "MgPd ends, before relaxing and in one cell of its face, in Pd, Mg at 1.6 Å", "Mo₅Ge₃ ends, before relaxing and in one cell of its face, in Mo₂, Ge₂ at 1.0 Å, Mo₂ at 1.9 Å, Mo₂Ge₂ at 2.7 Å"], "other_endings": ["in the same DFT with MgPd ending in Mg, Pd at 1.6 Å, which ranks 1.09 J/m² behind: contact potential +1.01 eV and work of separation 1.66 J/m², with a bare work function of 3.12 eV for MgPd and Mo–Mg nearest across (its joined cell's furthest atom, of Mg, moved 0.55 Å)"], "bonding": "shortest distance across 2.42 Å (Ge–Pd, the film's atom first); contacts within 1.17 times their covalent radii and 0.7 Å of both atoms' shortest: Ge–Pd 13.2 per nm² at 2.42–2.83 Å, Mo–Pd 15.2 per nm² at 2.58–3.20 Å, Ge–Mg 1.0 per nm² at 2.89 Å, Mo–Mg 8.1 per nm² at 2.97–3.35 Å", "structure": {"cell_A": [[3.142, 9.427, 0.0], [-9.427, 3.142, 0.0], [0.0, 0.0, 40.32]], "symbols": "Mg Pd Mg Pd Mg Pd Mg Pd Mg Pd Mg Pd Mg Pd Mg Pd Mg Pd Mg Pd Mg Pd Mg Pd Mg Pd Mg Pd Mg Pd Mg Pd Mg Pd Mg Pd Mg Pd Mg Pd Mg Pd Mg Pd Mg Pd Mg Pd Mg Pd Mg Pd Mg Pd Mg Pd Mg Pd Mg Pd Mg Pd Mg Pd Mg Pd Mg Pd Mg Pd Mg Pd Mg Pd Mg Pd Mg Pd Mg Pd Mo Mo Ge Ge Mo Mo Mo Mo Ge Ge Mo Mo Ge Ge Mo Mo Mo Mo Ge Ge Mo Mo Mo Mo Ge Ge Mo Mo Ge Ge Mo Mo Mo Mo Ge Ge Mo Mo Mo Mo Ge Ge Mo Mo Ge Ge Mo Mo Mo Mo Ge Ge Mo Mo Mo Mo Ge Ge Mo Mo Ge Ge Mo Mo Mo Mo Ge Ge Mo Mo Mo Mo Ge Ge Mo Mo Ge Ge Mo Mo Mo Mo Ge Ge Mo Mo Mo Mo Ge Ge Mo Mo Ge Ge Mo Mo", "substrate_atoms": 80, "positions_from_the_learned_potential_A": [[-6.29, 3.14, 6.93], [-4.71, 4.71, 8.39], [-6.28, 3.14, 10.01], [-4.71, 4.71, 11.56], [-6.3, 3.12, 13.09], [-4.8, 4.71, 14.59], [-6.06, 3.18, 16.34], [-5.05, 5.12, 18.23], [-6.29, 6.29, 6.93], [-4.71, 7.86, 8.39], [-6.28, 6.29, 10.01], [-4.71, 7.86, 11.56], [-6.28, 6.31, 13.09], [-4.74, 7.91, 14.7], [-6.34, 6.51, 16.29], [-4.67, 7.96, 18.01], [-6.29, 9.43, 6.93], [-4.71, 11.0, 8.39], [-6.28, 9.43, 10.01], [-4.71, 11.0, 11.56], [-6.28, 9.5, 13.16], [-4.61, 10.96, 14.71], [-6.18, 9.53, 16.51], [-4.06, 11.0, 18.01], [-3.14, 3.14, 6.93], [-1.57, 4.71, 8.39], [-3.14, 3.14, 10.01], [-1.57, 4.71, 11.56], [-3.11, 3.18, 13.13], [-1.57, 4.87, 14.8], [-3.22, 3.13, 16.1], [-1.9, 4.45, 17.78], [-3.14, 6.29, 6.93], [-1.57, 7.86, 8.39], [-3.14, 6.29, 10.01], [-1.57, 7.86, 11.56], [-3.15, 6.29, 13.15], [-1.58, 7.77, 14.76], [-3.49, 6.16, 16.31], [-2.82, 6.43, 19.4], [-3.14, 9.43, 6.93], [-4.71, 1.57, 8.39], [-3.14, 9.43, 10.01], [-4.71, 1.57, 11.56], [-3.12, 9.38, 13.12], [-1.58, 10.99, 14.6], [-3.09, 9.36, 16.25], [-3.99, 2.56, 18.62], [-0.0, 0.0, 6.93], [-7.85, 4.71, 8.39], [-9.42, 3.14, 10.01], [-7.85, 4.71, 11.56], [-6.29, 12.53, 13.14], [-7.81, 4.71, 14.62], [-6.24, 12.44, 16.11], [-7.84, 4.71, 17.4], [-0.0, 3.14, 6.93], [-7.85, 7.86, 8.39], [0.0, 3.14, 10.01], [-7.85, 7.86, 11.56], [-0.02, 3.16, 13.12], [-7.82, 7.89, 14.53], [0.02, 3.26, 16.12], [0.69, 5.77, 16.82], [-0.0, 6.29, 6.93], [1.57, 7.86, 8.39], [0.0, 6.29, 10.01], [1.57, 7.86, 11.56], [-0.02, 6.29, 13.13], [1.44, 7.72, 14.88], [-1.25, 7.18, 17.44], [-1.79, 9.38, 18.64], [-0.0, 9.43, 6.93], [-1.57, 1.57, 8.39], [0.0, 9.43, 10.01], [-1.57, 1.57, 11.56], [0.02, 9.38, 13.16], [-1.58, 1.55, 14.61], [-0.1, 9.49, 16.31], [-1.5, 1.53, 17.41], [0.59, 5.18, 33.39], [-8.32, 5.52, 33.39], [0.27, 7.9, 32.9], [-6.43, 7.51, 32.9], [-6.45, 4.9, 31.78], [-1.29, 5.8, 31.78], [0.85, 3.78, 31.12], [1.63, 6.14, 31.12], [-3.87, 5.35, 31.32], [-3.08, 7.71, 31.33], [-0.53, 8.16, 30.42], [-5.63, 7.25, 30.41], [-7.37, 5.21, 29.45], [-0.36, 5.49, 29.45], [-4.94, 4.39, 28.93], [-2.8, 6.3, 28.93], [-7.45, 7.85, 28.48], [1.29, 7.56, 28.48], [-5.07, 7.06, 27.89], [-1.1, 8.35, 27.89], [-0.93, 5.69, 26.99], [-6.8, 5.01, 26.99], [-3.08, 7.7, 26.24], [-3.86, 5.35, 26.24], [1.63, 6.13, 26.24], [0.85, 3.78, 26.25], [-6.02, 7.36, 25.49], [-0.15, 8.04, 25.49], [-1.88, 5.99, 24.59], [-5.85, 4.7, 24.59], [0.52, 5.21, 24.0], [-8.25, 5.49, 24.01], [-1.96, 8.68, 23.59], [-4.19, 6.75, 23.61], [0.44, 7.84, 23.03], [-6.58, 7.57, 23.02], [-6.42, 4.86, 22.1], [-1.3, 5.8, 22.09], [0.87, 3.78, 21.4], [1.65, 6.13, 21.33], [-3.92, 5.35, 21.35], [-3.12, 7.76, 21.4], [-0.47, 8.11, 20.68], [-5.63, 7.26, 20.65], [-7.15, 5.15, 19.71], [-0.38, 5.59, 19.6], [-7.44, 7.81, 18.89], [1.34, 7.7, 18.82], [-0.98, 0.46, 33.39], [-6.74, 10.24, 33.39], [-1.3, 3.18, 32.9], [-8.0, 2.8, 32.9], [-4.87, 9.61, 31.78], [-2.86, 1.08, 31.78], [2.42, 8.49, 31.12], [0.06, 1.42, 31.12], [-2.3, 10.07, 31.32], [-4.65, 2.99, 31.33], [-2.1, 3.45, 30.42], [-7.2, 2.54, 30.41], [-5.8, 9.92, 29.45], [-1.93, 0.77, 29.45], [-3.36, 9.1, 28.93], [-4.37, 1.59, 28.93], [-9.02, 3.14, 28.48], [-0.28, 2.84, 28.48], [-6.64, 2.34, 27.89], [-2.67, 3.63, 27.89], [-2.5, 0.97, 26.99], [-5.23, 9.72, 26.99], [-4.65, 2.99, 26.24], [-2.29, 10.06, 26.24], [0.06, 1.42, 26.24], [2.42, 8.49, 26.25], [-7.59, 2.65, 25.49], [-1.72, 3.33, 25.49], [-3.45, 1.28, 24.59], [-4.28, 9.41, 24.59], [-1.06, 0.48, 24.0], [-6.67, 10.21, 24.0], [-3.56, 3.9, 23.57], [-5.73, 2.04, 23.55], [-1.13, 3.12, 23.02], [-8.16, 2.85, 23.02], [-4.86, 9.63, 22.05], [-2.89, 1.11, 22.09], [2.41, 8.49, 21.38], [0.05, 1.42, 21.37], [-2.28, 10.05, 21.17], [-4.65, 3.0, 21.09], [-2.07, 3.52, 20.67], [-7.21, 2.47, 20.66], [-5.71, 9.82, 19.54], [-2.25, 0.82, 19.65], [-9.2, 3.09, 19.06], [-0.14, 2.94, 19.13]], "relaxed_positions_A": [[-6.29, 3.14, 6.93], [-4.71, 4.71, 8.39], [-6.28, 3.14, 10.01], [-4.71, 4.71, 11.56], [-6.28, 3.11, 13.16], [-4.79, 4.7, 14.67], [-5.98, 3.13, 16.55], [-5.27, 5.23, 18.36], [-6.29, 6.29, 6.93], [-4.71, 7.86, 8.39], [-6.28, 6.29, 10.01], [-4.71, 7.86, 11.56], [-6.29, 6.31, 13.15], [-4.73, 7.89, 14.74], [-6.3, 6.45, 16.31], [-4.68, 7.97, 18.08], [-6.29, 9.43, 6.93], [-4.71, 11.0, 8.39], [-6.28, 9.43, 10.01], [-4.71, 11.0, 11.56], [-6.23, 9.47, 13.15], [-4.62, 10.97, 14.77], [-6.35, 9.45, 16.52], [-4.46, 11.02, 17.84], [-3.14, 3.14, 6.93], [-1.57, 4.71, 8.39], [-3.14, 3.14, 10.01], [-1.57, 4.71, 11.56], [-3.12, 3.16, 13.15], [-1.55, 4.81, 14.74], [-3.12, 3.15, 16.12], [-1.61, 4.66, 17.63], [-3.14, 6.29, 6.93], [-1.57, 7.86, 8.39], [-3.14, 6.29, 10.01], [-1.57, 7.86, 11.56], [-3.16, 6.29, 13.19], [-1.56, 7.71, 14.89], [-3.41, 6.16, 16.4], [-2.97, 6.12, 19.49], [-3.14, 9.43, 6.93], [-4.71, 1.57, 8.39], [-3.14, 9.43, 10.01], [-4.71, 1.57, 11.56], [-3.09, 9.38, 13.18], [-1.53, 10.97, 14.7], [-3.11, 9.4, 16.29], [-3.67, 3.01, 18.68], [-0.0, 0.0, 6.93], [-7.85, 4.71, 8.39], [-9.42, 3.14, 10.01], [-7.85, 4.71, 11.56], [-6.26, 12.55, 13.14], [-7.81, 4.7, 14.68], [-6.26, 12.4, 16.2], [-7.89, 4.7, 17.47], [-0.0, 3.14, 6.93], [-7.85, 7.86, 8.39], [0.0, 3.14, 10.01], [-7.85, 7.86, 11.56], [0.01, 3.16, 13.16], [-7.79, 7.96, 14.64], [0.13, 3.36, 16.19], [0.35, 6.32, 16.63], [-0.0, 6.29, 6.93], [1.57, 7.86, 8.39], [0.0, 6.29, 10.01], [1.57, 7.86, 11.56], [-0.01, 6.29, 13.16], [1.59, 7.8, 14.67], [-1.56, 7.59, 17.97], [-1.89, 10.06, 18.67], [-0.0, 9.43, 6.93], [-1.57, 1.57, 8.39], [0.0, 9.43, 10.01], [-1.57, 1.57, 11.56], [-0.01, 9.38, 13.18], [-1.54, 1.54, 14.63], [0.02, 9.29, 16.33], [-1.51, 1.54, 17.4], [0.51, 5.16, 33.47], [-8.39, 5.5, 33.47], [0.19, 7.88, 32.98], [-6.5, 7.49, 32.98], [-6.52, 4.88, 31.86], [-1.36, 5.78, 31.86], [0.77, 3.76, 31.2], [1.56, 6.12, 31.2], [-3.94, 5.33, 31.4], [-3.15, 7.69, 31.41], [-0.61, 8.15, 30.5], [-5.71, 7.23, 30.5], [-7.45, 5.19, 29.53], [-0.43, 5.47, 29.53], [-5.01, 4.37, 29.01], [-2.87, 6.28, 29.01], [-7.53, 7.83, 28.56], [1.22, 7.54, 28.57], [-5.14, 7.04, 27.97], [-1.17, 8.33, 27.98], [-1.01, 5.67, 27.08], [-6.87, 4.99, 27.08], [-3.15, 7.68, 26.32], [-3.94, 5.33, 26.33], [1.56, 6.12, 26.32], [0.77, 3.76, 26.33], [-6.09, 7.34, 25.57], [-0.22, 8.02, 25.57], [-1.96, 5.97, 24.67], [-5.93, 4.68, 24.67], [0.45, 5.19, 24.07], [-8.32, 5.47, 24.1], [-2.05, 8.64, 23.68], [-4.26, 6.75, 23.72], [0.36, 7.8, 23.08], [-6.67, 7.55, 23.09], [-6.53, 4.86, 22.19], [-1.39, 5.8, 22.19], [0.8, 3.76, 21.45], [1.59, 6.12, 21.41], [-4.04, 5.31, 21.51], [-3.2, 7.72, 21.37], [-0.56, 8.12, 20.71], [-5.77, 7.25, 20.69], [-7.32, 5.12, 19.8], [-0.44, 5.57, 19.69], [-7.54, 7.79, 18.9], [1.26, 7.58, 18.92], [-1.06, 0.44, 33.47], [-6.82, 10.22, 33.47], [-1.38, 3.16, 32.98], [-8.08, 2.78, 32.98], [-4.95, 9.59, 31.86], [-2.93, 1.06, 31.86], [2.34, 8.47, 31.2], [-0.01, 1.4, 31.2], [-2.37, 10.05, 31.4], [-4.72, 2.97, 31.41], [-2.18, 3.43, 30.5], [-7.28, 2.52, 30.5], [-5.88, 9.9, 29.53], [-2.0, 0.75, 29.53], [-3.44, 9.09, 29.01], [-4.45, 1.57, 29.01], [-9.1, 3.12, 28.56], [-0.35, 2.82, 28.57], [-6.71, 2.32, 27.97], [-2.74, 3.61, 27.98], [-2.58, 0.95, 27.08], [-5.3, 9.7, 27.08], [-4.72, 2.97, 26.32], [-2.37, 10.04, 26.33], [-0.01, 1.4, 26.32], [2.34, 8.47, 26.33], [-7.66, 2.63, 25.57], [-1.79, 3.31, 25.57], [-3.53, 1.26, 24.67], [-4.35, 9.4, 24.67], [-1.14, 0.46, 24.09], [-6.75, 10.19, 24.07], [-3.62, 3.88, 23.68], [-5.82, 2.03, 23.64], [-1.17, 3.13, 23.13], [-8.26, 2.82, 23.08], [-4.96, 9.6, 22.14], [-2.95, 1.08, 22.18], [2.31, 8.49, 21.43], [-0.07, 1.41, 21.48], [-2.37, 10.02, 21.24], [-4.75, 2.98, 21.14], [-2.14, 3.47, 20.83], [-7.31, 2.45, 20.71], [-5.76, 9.79, 19.61], [-2.38, 0.82, 19.64], [-9.29, 3.12, 19.19], [-0.31, 2.91, 19.22]], "largest_force_eV_per_A": 0.052}, "notes_on_the_results": {"warnings": ["The joined cell has rearranged, moving an atom of Pd in MgPd by 4.2 Å, and another search could end elsewhere.", "The crystals have begun to react or mix, and the values include that. These atoms have lost at least half of their shortest bonds to their own crystal, and are bonded to the other: 1 Pd of MgPd (from Mg to Ge) and 1 Pd of MgPd (from Mg to Mo)."]}, "run_times": ["structure search with the learned potential PET-MAD and D3 (176 atoms): 298 s on 16 vCPUs (Intel Xeon).", "r²SCAN+rVV10 relaxation of a slab in our DFT code, 5 runs (80 to 176 atoms): 83 to 891 s each on 16 vCPUs (AMD EPYC).", "r²SCAN+rVV10 single point of a slab in our DFT code, 2 runs (176 atoms): 280 to 468 s each on 60 vCPUs (AMD EPYC).", "r²SCAN+rVV10 single point of a slab in our DFT code, 3 runs (80 to 96 atoms): 96 to 122 s each on 16 vCPUs (AMD EPYC)."]}